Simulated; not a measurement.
{"formula": "PdCl5", "space_group": "P-1", "property": "effective masses", "method": {"name": "r²SCAN+rVV10 without spin–orbit coupling or phonons, as the bare bands' conductivity masses, averaged over each edge's carriers at 300 K", "program": "The DFT code and BoltzTraP2 26.3.1", "known_error": "We have no test on magnets, whose masses depend strongly on the functional."}, "notes": ["A carrier's mass is the harmonic mean over directions.", "The distance to the next band is the least at one k-point, among the states within 0.1 eV of the edge.", "The moments are held in their order, which a real crystal may have lost at 300 K. Another order, even of nearly the same energy, can halve or double a heavy mass.", "The remaining notes are on the crystal's structure and ground state.", "DFT overbinds the Cl₃⁻ ion. In our test of the free ion, Cl⁻ and Cl₂ bind by 1.07 eV in CCSD(T), but by 1.50 in r²SCAN and 1.29 in HSE06. So a crystal that holds it can seem more stable than it is, by about that difference for each ion. In our tests on three salts of Br₃⁻ and I₃⁻, which are measured from the solid halogens, r²SCAN and HSE06 differed by under 0.1 eV, against 0.6 to 0.7 for those of F₃⁻.", "Without a U, the gap in r²SCAN+rVV10 of a compound with moments on an open d shell can be several times too narrow.", "r²SCAN+rVV10 can choose the wrong magnetic order, or give one to a crystal that really has none."], "caution": "Some of these results are doubtful; see the notes after them.", "structure": {"cell": {"a": 3.675, "b": 5.734, "c": 7.352, "alpha": 105.53, "beta": 93.33, "gamma": 103.83}, "sites": [["Pd", "1a", 0, 0, 0], ["Cl", "1b", 0, 0, 0.5], ["Cl", "2i", 0.1414, 0.2629, 0.3143], ["Cl", "2i", 0.3692, 0.7512, 0.0736]], "relaxed_in": "r²SCAN+rVV10", "starting_structure": "a calculated one from the Alexandria database"}, "values": {"electron_mass_mₑ": 2.6, "electron_masses_by_direction_mₑ": {"at 6° from [1−10]": 1.6, "at 17° from c": 3.1, "at 33° from [111]": 4.8}, "electron_mass_within_layers_mₑ": 2.6, "electron_density_of_states_mass_mₑ": 4.6, "effective_density_of_conduction_states_at_300_K_per_cm3": 2.4e+20, "distance_to_the_next_conduction_band_of_its_spin_eV": 0.04, "hole_mass_mₑ": 1.9, "hole_masses_by_direction_mₑ": {"at 13° from a": 0.83, "at 15° from c": 4.3, "at 5° from the normal to the ac plane": 8.3}, "hole_mass_within_layers_mₑ": 1.4, "hole_density_of_states_mass_mₑ": 2.2, "effective_density_of_valence_states_at_300_K_per_cm3": 8.4e+19, "distance_to_the_next_valence_band_of_its_spin_eV": 0.5}, "ground_state": {"method": "r²SCAN+rVV10", "program": "dft", "energy_above_hull_meV_per_atom": 50, "magnetic_order": "antiferromagnetic"}, "notes_on_the_results": {"notes": ["The gap of these bands, 0.51 eV, is well under HSE06's, 1.56, so their edges may be other states than the real ones, or have other shapes.", "The magnetic cell is twice as large as the crystal's primitive cell. That folds the bands, so the next band can be the same one, brought from another wavevector."]}, "run_times": {"this_property": ["r²SCAN+rVV10 single point with band energies, 6 runs (12 atoms, 180 k-points, spin-polarised): from 14 s (bands at 1 k-point) to 46 s (bands at 320 k-points) on 16 vCPUs, summing to 2.7 min.", "BoltzTraP2, band interpolation and Boltzmann transport (12 atoms, 8 bands, 622 irreducible k-points): 9 s on 4 vCPUs (AMD EPYC).", "Together these used 43 vCPU-minutes."]}}